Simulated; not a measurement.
{"formula": "ScRu", "space_group": "Pm-3m", "property": "relaxed structure and ground state", "method": {"name": "PBE+D3", "program": "dft", "in_general": "The crystal is relaxed with density functional theory in a plane-wave PAW code, using PBE+D3, with spin. That is PBE, a GGA functional, with the D3(BJ) correction for dispersion forces. DFT starts from a learned potential's guess (PET-MAD or PET-OMat) where that lies near the starting structure, and from the starting structure too where the guess goes far. A few collinear magnetic orders are tried wherever a moment survives, and the relaxation keeps the starting symmetry unless such an order lowers it. All this is at 0 K, for perfectly ordered crystals, without zero-point energy, spin–orbit coupling or a Hubbard U."}, "structure": {"cell": {"a": 3.17}, "sites": [["Sc", "1a", 0, 0, 0], ["Ru", "1b", 0.5, 0.5, 0.5]], "relaxed_in": "PBE+D3", "starting_structure": "a measured one from the Crystallography Open Database", "before_relaxation": {"space_group": "Pm-3m", "cell": {"a": 3.203}, "sites": [["Sc", "1a", 0, 0, 0], ["Ru", "1b", 0.5, 0.5, 0.5]]}}, "values": {"volume_Å3_per_atom": 15.92, "density_g_per_cm3": 7.62, "formation_energy_eV_per_atom": -0.55, "band_gap_eV": 0.0, "magnetic_order": "none"}, "measured": ["Measured at an unlisted temperature: a = 3.203 Å (Transactions of the Metallurgical Society of AIME 224, 1082, 1962; COD 1523180). The relaxed volume is 3.1% smaller."], "notes_on_the_results": {"notes": ["Relaxed ScRu: space group Pm-3m, 2 atoms in the primitive cell, 15.92 Å³ per atom, 7.62 g/cm³", "Neighbours: Sc has 8 Ru at 2.74 Å and 6 Sc at 3.17 Å. Ru has 8 Sc at 2.74 Å and 6 Ru at 3.17 Å.", "Formation energy: −0.550 eV per atom, from hcp Sc (space group P6_3/mmc) and hcp Ru (space group P6_3/mmc).", "Magnetism: no moments. No lower state came from starting with parallel or opposed spins.", "Band gap (PBE+D3): none, so it is a metal. The density of states at the Fermi level, averaged over about 0.1 eV, is 0.91 per eV per atom."]}, "run_times": {"this_calculation": ["PBE+D3 single point, 13 runs: from 1 s (2 atoms, 256 k-points, spin-polarised) to 14 s (4 atoms, 1,024 k-points, spin-polarised, light settings) on 4 vCPUs, summing to 69 s.", "PBE+D3 relaxation, 2 runs (2 atoms): 5 s (2,916 k-points, 5 steps) and 9 s (6,912 k-points, 4 steps) on 4 vCPUs (Intel Xeon).", "PBE+D3 single point with band energies (2 atoms, 1,372 k-points, bands at 231 k-points): 2 s on 4 vCPUs (Intel Xeon).", "s-dftd3, D3 dispersion energies at several volumes (2 atoms): 2 s on 4 vCPUs (AMD EPYC).", "Together these used 5.8 vCPU-minutes."]}}